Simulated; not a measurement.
{"material": "amorphous Al₀.₉Si₀.₁O₁.₅₅ on monolayer WS₂", "family": "amorphous insulators on monolayer channels", "design": {"channel": "WS2", "host": "Al", "guest": "Si", "share": 0.1, "nitrogen": 0}, "what": "one cell of amorphous Al₀.₉Si₀.₁O₁.₅₅", "formula": "Al44O76Si5", "method": "Quenched from the melt with the learned potential PET-MAD, which also gave the vibrations, and relaxed with its cell in r²SCAN (our DFT code). The gap with vibrations is from one snapshot, so its difference from the gap at rest is noisy. A gap is at Γ. It passes over one filled level for every 20 anions, and up to as many empty ones that are spread over fewer than ten atoms. Our DFT code is version 0.2.0, and VASP is version 6.6.1, in our patched build r10. PET-MAD gives forces in two ways, as the gradient of its energy and by a quicker direct prediction, which needn't agree with it. This cell was quenched with the gradient, and the glasses in the method's own check against measurements with the direct forces. The optical permittivity is from r²SCAN in VASP.", "check_against_measurements": {"summary": "This method failed its check, against 20 barriers for holes by photoemission on MoS₂ and WS₂ of one or more layers. A change of insulator was 1.31 eV off (root mean square), where 0.5 was allowed and predicting no change gives 1.28. The values were 1.0 eV off, and the worst, one each of TiO₂ and ZnO, 2.5 eV. Three changes of channel on silica were 0.95 eV off, against 0.57. Six conduction edges by internal photoemission were from 0.4 eV too low to 1.4 eV too high. These figures are from before hydrogen was tethered to the anions in the melt. The channel's gap, which the barrier for electrons subtracts, is unchecked, as are the density, the permittivity and the bonds.", "properties": {}}, "caveats": ["By our own rule, a cell is partly crystallised if its cations' strongest Bragg peak is over half a perfect crystal's. Glassy ones have 0.15 to 0.4 of it, and some lie between.", "The hybrid's gaps of these glasses can miss those of real films by about 2 eV either way. Silica's is 9.9 eV against a measured 8.9 (Afanas'ev and Stesmans, 2000)."], "quench_ps": 14.1, "partly_crystallised": false, "density_g_cm3": 2.954, "optical_permittivity_zz": 2.639, "gap_ev": {"r2scan": 4.526, "hse06": 5.613, "dielectric_dependent_pbe0": 7.676, "dielectric_dependent_pbe0_with_vibrations": 7.405}, "cations": {"Al": {"anions_around": 4.591, "median_bond_angstrom": 1.812}, "Si": {"anions_around": 4.0, "median_bond_angstrom": 1.618}}, "largest_force_left_ev_angstrom": 0.034, "structure_from_learned_potential": {"lattice_angstrom": [[11.257, 0.0, 0.0], [0.0, 11.257, 0.0], [0.0, 0.0, 11.257]], "sites_fractional": [["Al", 0.1155, 0.8254, 0.8177], ["O", 0.4883, 0.6664, 0.5915], ["O", 0.5633, 0.4474, 0.9132], ["O", 0.3426, 0.9541, 0.4149], ["Al", 0.5408, 0.6243, 0.7326], ["O", 0.0956, 0.3414, 0.3199], ["O", 0.8467, 0.5067, 0.8612], ["Al", 0.5917, 0.2262, 0.0287], ["O", 0.8166, 0.3676, 0.6414], ["Si", 0.8281, 0.474, 0.35], ["Al", 0.6816, 0.7471, 0.0731], ["O", 0.1896, 0.5013, 0.8966], ["O", 0.9861, 0.5098, 0.6645], ["Al", 0.3706, 0.0396, 0.1545], ["O", 0.2465, 0.0836, 0.5798], ["Al", 0.718, 0.7727, 0.6171], ["O", 0.7871, 0.7365, 0.4703], ["O", 0.7529, 0.2811, 0.8764], ["O", 0.0459, 0.0665, 0.6744], ["O", 0.7726, 0.9531, 0.8484], ["O", 0.8263, 0.3323, 0.3087], ["Al", 0.4664, 0.4103, 0.3234], ["O", 0.4813, 0.7216, 0.3634], ["Si", 0.4112, 0.6462, 0.4714], ["O", 0.5201, 0.0759, 0.3987], ["Al", 0.6357, 0.8822, 0.8631], ["O", 0.7035, 0.5391, 0.3591], ["O", 0.6542, 0.3472, 0.1041], ["Al", 0.2139, 0.0588, 0.7268], ["O", 0.1211, 0.1276, 0.3927], ["Al", 0.2854, 0.1671, 0.9242], ["Al", 0.6349, 0.1726, 0.3474], ["O", 0.4187, 0.5079, 0.4365], ["Al", 0.6284, 0.016, 0.5248], ["Al", 0.2076, 0.985, 0.3277], ["O", 0.1236, 0.8585, 0.3742], ["Al", 0.4001, 0.661, 0.9862], ["Al", 0.8878, 0.3598, 0.9006], ["O", 0.9127, 0.5101, 0.2338], ["O", 0.6842, 0.7491, 0.2327], ["Al", 0.9023, 0.6457, 0.5245], ["Al", 0.9832, 0.3524, 0.6326], ["Al", 0.2962, 0.4031, 0.1112], ["O", 0.5543, 0.6591, 0.0317], ["O", 0.1381, 0.2981, 0.6148], ["Al", 0.6063, 0.0122, 0.1149], ["O", 0.1539, 0.1408, 0.8547], ["Al", 0.0103, 0.1519, 0.807], ["O", 0.1623, 0.6866, 0.761], ["Al", 0.238, 0.2512, 0.3382], ["O", 0.4095, 0.6243, 0.8252], ["O", 0.7052, 0.071, 0.2341], ["O", 0.1535, 0.469, 0.123], ["O", 0.0521, 0.6977, 0.5272], ["Si", 0.1408, 0.5675, 0.0126], ["O", 0.7173, 0.143, 0.4867], ["Al", 0.1059, 0.604, 0.6429], ["O", 0.4994, 0.0534, 0.612], ["Al", 0.7837, 0.1178, 0.8858], ["O", 0.278, 0.703, 0.4755], ["O", 0.9676, 0.8694, 0.784], ["O", 0.361, 0.8176, 0.9715], ["Al", 0.809, 0.5133, 0.7087], ["O", 0.2428, 0.917, 0.7863], ["Al", 0.9159, 0.9059, 0.9578], ["O", 0.9331, 0.0778, 0.9181], ["Al", 0.8054, 0.3953, 0.1426], ["Al", 0.069, 0.4877, 0.2594], ["O", 0.331, 0.3592, 0.2537], ["O", 0.1232, 0.6185, 0.3206], ["O", 0.6843, 0.1049, 0.0032], ["O", 0.2365, 0.6714, 0.0527], ["O", 0.3898, 0.4974, 0.0274], ["O", 0.9101, 0.5061, 0.46], ["O", 0.2334, 0.5162, 0.6254], ["O", 0.0873, 0.8557, 0.9727], ["O", 0.8651, 0.9496, 0.1012], ["O", 0.3522, 0.1251, 0.7853], ["O", 0.4992, 0.1367, 0.1179], ["O", 0.4882, 0.9354, 0.2016], ["O", 0.9828, 0.303, 0.7911], ["Si", 0.149, 0.7256, 0.4116], ["Al", 0.5886, 0.4995, 0.0643], ["O", 0.0097, 0.6145, 0.0141], ["Al", 0.5955, 0.6298, 0.294], ["Al", 0.8608, 0.6041, 0.984], ["Al", 0.4167, 0.3831, 0.9031], ["O", 0.9563, 0.2362, 0.513], ["O", 0.5186, 0.9815, 0.8322], ["O", 0.9157, 0.3526, 0.048], ["Al", 0.7566, 0.2249, 0.6154], ["Al", 0.4794, 0.904, 0.3536], ["O", 0.828, 0.126, 0.72], ["O", 0.3304, 0.2663, 0.4784], ["O", 0.7471, 0.5461, 0.0809], ["O", 0.822, 0.6618, 0.6612], ["O", 0.6182, 0.8852, 0.4346], ["O", 0.6221, 0.8817, 0.0206], ["O", 0.6262, 0.7607, 0.7551], ["O", 0.5137, 0.2436, 0.8877], ["O", 0.5232, 0.5176, 0.2147], ["Al", 0.5066, 0.1288, 0.7541], ["Al", 0.8665, 0.9707, 0.714], ["O", 0.2869, 0.1232, 0.2581], ["O", 0.8137, 0.7527, 0.9804], ["Al", 0.2195, 0.8326, 0.0591], ["O", 0.6133, 0.2393, 0.6921], ["Al", 0.9733, 0.2361, 0.3513], ["O", 0.6454, 0.5026, 0.7189], ["Al", 0.278, 0.5491, 0.7767], ["Al", 0.7456, 0.8303, 0.356], ["Al", 0.2816, 0.362, 0.607], ["Al", 0.6315, 0.3564, 0.8016], ["O", 0.3117, 0.2979, 0.9963], ["O", 0.2471, 0.921, 0.182], ["O", 0.3576, 0.3958, 0.7546], ["O", 0.9342, 0.1336, 0.2438], ["O", 0.7484, 0.9273, 0.6158], ["Al", 0.1007, 0.1531, 0.5472], ["O", 0.5735, 0.3084, 0.3469], ["Si", 0.8508, 0.0222, 0.2229], ["O", 0.8559, 0.9288, 0.3313], ["Al", 0.3719, 0.9441, 0.8807], ["Al", 0.386, 0.0911, 0.4978], ["O", 0.325, 0.0394, 0.9998]]}, "structure_after_r2scan": {"lattice_angstrom": [[10.971, 0.047, 0.099], [0.047, 11.187, -0.371], [0.099, -0.371, 11.662]], "sites_fractional": [["Al", 0.1117, 0.8256, 0.8122], ["O", 0.5216, 0.677, 0.5914], ["O", 0.5616, 0.452, 0.9098], ["O", 0.3443, 0.9731, 0.4104], ["Al", 0.539, 0.6182, 0.7419], ["O", 0.0978, 0.331, 0.3328], ["O", 0.8499, 0.5159, 0.8466], ["Al", 0.5855, 0.2338, 0.0279], ["O", 0.816, 0.3622, 0.6432], ["Si", 0.8172, 0.4405, 0.3576], ["Al", 0.6795, 0.7531, 0.0737], ["O", 0.1816, 0.5053, 0.9074], ["O", 0.9832, 0.5094, 0.6541], ["Al", 0.359, 0.0493, 0.1505], ["O", 0.2622, 0.1026, 0.5933], ["Al", 0.6799, 0.754, 0.6063], ["O", 0.7822, 0.7388, 0.4574], ["O", 0.7597, 0.2821, 0.8722], ["O", 0.0622, 0.0566, 0.6704], ["O", 0.7647, 0.9561, 0.8529], ["O", 0.8163, 0.2965, 0.367], ["Al", 0.4806, 0.4196, 0.3171], ["O", 0.4977, 0.7141, 0.3731], ["Si", 0.4299, 0.6474, 0.4745], ["O", 0.5284, 0.0984, 0.4086], ["Al", 0.6336, 0.8739, 0.8755], ["O", 0.6993, 0.5244, 0.358], ["O", 0.6558, 0.362, 0.0919], ["Al", 0.219, 0.0574, 0.7271], ["O", 0.1116, 0.1054, 0.4058], ["Al", 0.2723, 0.1674, 0.9304], ["Al", 0.6646, 0.1878, 0.362], ["O", 0.435, 0.5058, 0.4436], ["Al", 0.6291, 0.0143, 0.528], ["Al", 0.2038, 0.9826, 0.33], ["O", 0.1385, 0.8454, 0.3762], ["Al", 0.3915, 0.667, 0.9854], ["Al", 0.8943, 0.3685, 0.8812], ["O", 0.8972, 0.4556, 0.2345], ["O", 0.6926, 0.747, 0.2274], ["Al", 0.8949, 0.6456, 0.5099], ["Al", 0.9858, 0.3494, 0.6325], ["Al", 0.2978, 0.4098, 0.1163], ["O", 0.5457, 0.6693, 0.0329], ["O", 0.1395, 0.301, 0.6049], ["Al", 0.6076, 0.0281, 0.1173], ["O", 0.1484, 0.1481, 0.8485], ["Al", 0.0026, 0.1417, 0.7948], ["O", 0.1534, 0.679, 0.7632], ["Al", 0.2538, 0.2672, 0.3395], ["O", 0.4011, 0.6196, 0.8271], ["O", 0.7099, 0.0764, 0.2375], ["O", 0.1482, 0.4731, 0.1314], ["O", 0.0521, 0.696, 0.5289], ["Si", 0.1333, 0.5699, 0.0271], ["O", 0.7295, 0.1299, 0.495], ["Al", 0.1059, 0.6028, 0.6362], ["O", 0.4962, 0.0499, 0.6127], ["Al", 0.784, 0.121, 0.8915], ["O", 0.2883, 0.6978, 0.4861], ["O", 0.9611, 0.864, 0.776], ["O", 0.3516, 0.822, 0.9645], ["Al", 0.8045, 0.5135, 0.6994], ["O", 0.241, 0.9135, 0.7809], ["Al", 0.9144, 0.914, 0.9531], ["O", 0.9359, 0.0791, 0.9162], ["Al", 0.8069, 0.4204, 0.1087], ["Al", 0.0616, 0.4716, 0.2718], ["O", 0.3359, 0.3726, 0.2539], ["O", 0.1252, 0.6029, 0.3322], ["O", 0.6907, 0.1174, 0.0124], ["O", 0.2312, 0.6792, 0.059], ["O", 0.3893, 0.5021, 0.0312], ["O", 0.9164, 0.5042, 0.4414], ["O", 0.2398, 0.5146, 0.6304], ["O", 0.0809, 0.8592, 0.963], ["O", 0.8676, 0.9543, 0.0953], ["O", 0.3556, 0.1107, 0.8027], ["O", 0.4893, 0.1453, 0.108], ["O", 0.4842, 0.9557, 0.1994], ["O", 0.9869, 0.2973, 0.7773], ["Si", 0.1576, 0.7164, 0.4189], ["Al", 0.5775, 0.5105, 0.0582], ["O", 0.9999, 0.6228, 0.0324], ["Al", 0.6093, 0.6306, 0.293], ["Al", 0.8606, 0.616, 0.9687], ["Al", 0.4116, 0.3835, 0.9027], ["O", 0.9535, 0.2182, 0.5303], ["O", 0.5202, 0.9745, 0.8353], ["O", 0.926, 0.3755, 0.0216], ["Al", 0.7778, 0.2104, 0.6193], ["Al", 0.4884, 0.9501, 0.3456], ["O", 0.8395, 0.1095, 0.7221], ["O", 0.337, 0.2716, 0.4768], ["O", 0.7467, 0.5638, 0.0672], ["O", 0.8001, 0.6512, 0.6363], ["O", 0.6213, 0.9007, 0.4151], ["O", 0.6206, 0.8901, 0.0282], ["O", 0.6246, 0.7499, 0.7719], ["O", 0.5173, 0.2451, 0.8872], ["O", 0.5267, 0.525, 0.2106], ["Al", 0.511, 0.1173, 0.7574], ["Al", 0.8434, 0.9484, 0.7169], ["O", 0.2801, 0.1331, 0.2603], ["O", 0.8069, 0.7623, 0.9681], ["Al", 0.2103, 0.8424, 0.0539], ["O", 0.6244, 0.2221, 0.6987], ["Al", 0.9802, 0.2138, 0.371], ["O", 0.6381, 0.4918, 0.7188], ["Al", 0.2632, 0.5455, 0.7837], ["Al", 0.7529, 0.8336, 0.349], ["Al", 0.2851, 0.3594, 0.6101], ["Al", 0.6327, 0.3501, 0.8019], ["O", 0.3091, 0.3018, 0.999], ["O", 0.2358, 0.928, 0.1804], ["O", 0.3491, 0.388, 0.7597], ["O", 0.9457, 0.1325, 0.244], ["O", 0.7223, 0.9107, 0.6204], ["Al", 0.1073, 0.1449, 0.5543], ["O", 0.5787, 0.306, 0.3282], ["Si", 0.857, 0.0229, 0.2189], ["O", 0.8669, 0.927, 0.3164], ["Al", 0.366, 0.9483, 0.8796], ["Al", 0.3912, 0.1069, 0.5018], ["O", 0.3047, 0.0406, 0.0034]]}, "run_times": ["r²SCAN and HSE06 on the channel in our DFT code, 2 runs (3 to 12 atoms): 22 to 28 s each on 16 vCPUs (AMD EPYC, Intel Xeon).", "melt and quench of the film with PET-MAD, 16 runs (147 atoms): 881 to 2,013 s each on 4 vCPUs (Intel Xeon).", "relaxation of the sheet on the film with PET-MAD and D3, 16 runs (183 atoms): 630 to 2,398 s each on 4 vCPUs (AMD EPYC).", "r²SCAN+rVV10 relaxation of the stack in our DFT code, 16 runs (183 atoms): 53 to 1,229 s each on 16 vCPUs (AMD EPYC, Intel Xeon).", "melt, quench and vibrations of the glass with PET-MAD, on its energy's gradient, 6 runs (125 atoms): 4,463 to 4,611 s each on 4 vCPUs (AMD EPYC).", "r²SCAN relaxation of the glass in our DFT code, 6 runs (125 atoms): 143 to 1,448 s each on 16 vCPUs (AMD EPYC, Intel Xeon).", "levels of the glass in our DFT code, once with HSE06 and twice with dielectric-dependent PBE0, 6 runs (125 atoms): 157 to 767 s each on 16 vCPUs (AMD EPYC, Intel Xeon)."]}